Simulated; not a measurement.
{"formula": "NpAs", "space_group": "Fm-3m", "property": "phonon spectrum", "method": {"name": "harmonic phonons by finite displacements in r²SCAN", "program": "The DFT code for the forces and phonopy 4.13 for the interpolation, with our own scripts for the force constants and sums", "known_error": "Our tests against measurement had no spectrum whose electrons changed their state."}, "notes": ["The vibrations are calculated without spin–orbit coupling, which can shift them with such heavy atoms.", "We haven't tested the vibrations of any compound of Np, Pu, Am or Cm against measurement.", "The remaining notes are on the crystal's structure and ground state.", "A partly filled 5f shell has several states in r²SCAN, and a calculation can end in one that is up to 0.1 eV per atom above the lowest, with another gap and another ranking of the magnetic orders. In our tests, r²SCAN's volumes for metals with moments on uranium, plutonium or americium ran from 6% too small to 15% too large.", "The ground state's moments on neptunium are the spins alone, without the orbital moments that spin–orbit coupling brings. The real moments on neptunium, and their order, may be quite different, and in many such metals they vanish.", "DFT can miss strong correlation in the 5f bands of neptunium, so the real states at the Fermi level may be quite different.", "r²SCAN can give a metal moments that are too large, or that the real one lacks, and can choose the wrong order."], "caution": "Some of these results are doubtful; see the notes after them.", "structure": {"cell": {"a": 5.942}, "sites": [["Np", "4a", 0, 0, 0], ["As", "4b", 0.5, 0.5, 0.5]], "relaxed_in": "r²SCAN", "starting_structure": "a measured one from the Crystallography Open Database"}, "values": {"has_imaginary_modes": null, "highest_frequency_cm-1": null, "mean_frequency_cm-1": null, "zero_point_energy_meV_per_atom": null, "vibrational_entropy_J_per_K_mol_atoms": null, "isochoric_heat_capacity_J_per_K_mol_atoms": null}, "ground_state": {"method": "r²SCAN", "program": "dft", "energy_above_hull_meV_per_atom": 0, "magnetic_order": "ferromagnetic", "kind_of_order_is_decided_in_this_method": false}, "notes_on_the_results": {"notes": ["The spectrum isn't settled, since shifts of the atoms by about 0.003 Å changed the energy or the moments by more than harmonic forces allow.", "So the following numbers, which the forces give all the same, don't count as values. They may be far off, and show neither that the crystal is stable nor that it would distort. They were found by frozen waves at 4 distinct wavevectors, interpolated by phonopy from a superlattice that is at least 8 Å across. Its magnetic state has less symmetry than its space group, as has any distortion that comes with it, which can split modes, and where it makes two kinds of one named point, the softer is listed. The lowest mode is 60 cm⁻¹ at X.", "At Γ the optical modes are at 146 (×2) and 160 cm⁻¹. The whole spectrum's top is 177 cm⁻¹.", "On the zone's boundary, where a wave doubles the cell, the lowest mode at each point is 60 cm⁻¹ at X and 81 cm⁻¹ at L. The softest has 81% of its kinetic energy on Np and 19% on As, and moves the atoms mostly across the wavevector. Np moves furthest.", "The sums over the zone give a mean frequency of 119 cm⁻¹, a zero-point energy of 22.2 meV per atom, and at 298 K an entropy of 40.9 and a heat capacity of 24.2 J/(K·mol of atoms). The lowest gap in the spectrum runs from 124 to 136 cm⁻¹.", "The remaining notes are on the crystal's structure and ground state.", "Its volume ends 6% larger than in the measured structure from which it began, which is beyond the usual error.", "A distortion to a lower symmetry strains the crystal by up to 0.7%, which is averaged out in the structure that is given.", "Spin–orbit coupling takes the ground state's density of states at the Fermi level from 0.24 to 0.29 per eV per atom."]}, "run_times": {"this_property": ["r²SCAN single point (2 atoms, 16×16×16 k-mesh, spin-polarised): 76 s on 4 vCPUs (Intel Xeon).", "r²SCAN single point, 4 runs (2 atoms, 16×16×16 k-mesh, spin-polarised): 15 to 28 min each on 16 vCPUs (Intel Xeon), summing to 90 min.", "r²SCAN single point, 6 runs (4 atoms, 2,048 k-points, spin-polarised): 3.1 to 33 min each on 32 vCPUs (Intel Xeon), summing to 2.3 h.", "r²SCAN single point, with its SCF unconverged, 10 runs (4 atoms, 2,048 k-points, spin-polarised): 8.8 to 36 min each on 16 vCPUs (Intel Xeon), summing to 3.3 h.", "phonopy, phonon spectrum and thermal properties from given force constants (2 atoms): 3 s on 4 vCPUs (Intel Xeon).", "Together these used 151 vCPU-hours."]}}